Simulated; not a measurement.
{"formula": "Ca2RhCu3Ga4", "space_group": "P-4m2", "property": "relaxed structure and formation energy", "method": {"name": "r²SCAN", "program": "dft", "known_error": "On alloys and other crystals with few anions or none in our tests, it missed measured formation enthalpies by 0.05 eV per atom and volumes by 1.5% on average. Its competing phases and elements may have used any of our builds. Put on one zero, their energies agreed within 0.13 meV per atom in nine of ten, but about one magnetic run in fifty ended in another state."}, "notes": ["A learned potential took the relaxation's first steps, and DFT finished it. No distortion of lower symmetry was looked for, except any that an order of spins or orbitals brings, so the crystal may be unstable against one.", "The hull is built from a list of measured and predicted phases of these elements, in the same method. Most of those were relaxed by a learned potential and then loosely by DFT, which in a few left the potential's cell as it was.", "In our tests the cohesive energies of 22 transition metals missed by 0.4 eV per atom on average, and a compound carries its elements' errors in proportion.", "The states at the Fermi level are averaged over about 0.1 eV.", "A label such as Cu1 counts that element's sites, in the structure's order.", "The formation energy is relative to fcc Ca, fcc Rh, fcc Cu and α-Ga.", "Our list of phases has no other structure of this formula, so none was compared."], "values": {"formation_energy_eV_per_atom": -0.446, "energy_above_hull_meV_per_atom": 21, "cohesive_energy_eV_per_atom": 3.71, "band_gap_eV": 0.0, "states_at_fermi_level_per_eV_per_atom": 0.39, "unenhanced_sommerfeld_coefficient_mJ_per_K2_per_mol_of_atoms": 0.92, "density_g_per_cm3": 6.25, "volume_Å3_per_atom": 17.35, "magnetic_order": "none", "dimensions_of_bonding": 3, "is_polar": false, "nearest_neighbours_Å": {"Cu–Ga": 2.45, "Rh–Ga": 2.47, "Ca–Cu": 3.07}, "neighbours": {"Ca": "6 Cu (4 at 3.07 and 2 at 3.40 Å), 8 Ga (4 at 3.14 and 4 at 3.29 Å) and 2 Rh at 3.40 Å", "Rh": "4 Ga at 2.47 Å, 4 Cu at 2.85 Å and 4 Ca at 3.40 Å [distorted cuboctahedron]", "Cu1": "4 Ga at 2.47 Å, 4 Rh at 2.85 Å and 4 Ca at 3.40 Å [distorted cuboctahedron]", "Cu2": "5 Ga (1 at 2.45 and 4 at 2.49 Å) and 4 Ca at 3.07 Å", "Ga1 and Ga2": "4 Cu at 2.49 Å, 4 Ga at 2.85 Å and 4 Ca at 3.29 Å [distorted cuboctahedron]", "Ga3": "3 Cu (1 at 2.45 and 2 at 2.47 Å), 2 Rh at 2.47 Å and 4 Ca at 3.14 Å"}, "lowest_mixture_of_other_formulas": [{"formula": "CaRhGa2", "space_group": "Pnma", "share_of_atoms": 0.4, "formation_energy_eV_per_atom": -0.718, "structure_is_from": "OQMD"}, {"formula": "CaGa2", "space_group": "P6_3/mmc", "share_of_atoms": 0.3, "formation_energy_eV_per_atom": -0.601, "structure_is_from": "the Materials Project"}, {"formula": "Cu", "share_of_atoms": 0.3}], "energy_above_that_mixture_meV_per_atom": 21}, "structure": {"cell": {"a": 4.035, "c": 10.659}, "sites": [["Ca", "2g", 0, 0.5, 0.2564], ["Rh", "1a", 0, 0, 0], ["Cu", "1b", 0.5, 0.5, 0], ["Cu", "2g", 0, 0.5, 0.6366], ["Ga", "1c", 0.5, 0.5, 0.5], ["Ga", "1d", 0, 0, 0.5], ["Ga", "2g", 0, 0.5, 0.8667]], "relaxed_in": "r²SCAN", "before_relaxation": {"source": "a calculated one from the Alexandria database", "space_group": "P-4m2", "cell": {"a": 4.103, "c": 10.661}, "sites": [["Ca", "2g", 0, 0.5, 0.2558], ["Rh", "1a", 0, 0, 0], ["Cu", "1b", 0.5, 0.5, 0], ["Cu", "2g", 0, 0.5, 0.6363], ["Ga", "1c", 0.5, 0.5, 0.5], ["Ga", "1d", 0, 0, 0.5], ["Ga", "2g", 0, 0.5, 0.8667]]}}, "notes_on_the_results": {"notes": ["No lower state came from starting with parallel or opposed spins."]}, "run_times": {"relaxation_and_ground_state": ["The learned potential PET-MAD, first guess at the structure, which DFT may not use (10 atoms): 15 s on 4 vCPUs (AMD EPYC).", "r²SCAN single point, 9 runs: from 16 s (10 atoms, 200 k-points, light settings) to 70 s (20 atoms, 98 k-points, spin-polarised, light settings) on 4 vCPUs (AMD EPYC), summing to 4.4 min.", "r²SCAN single point, 2 runs (20 atoms, spin-polarised, light settings): 17 s (100 k-points) and 34 s (128 k-points) on 16 vCPUs (AMD EPYC).", "r²SCAN relaxation, 2 runs (10 atoms): 14 s (256 k-points, 6 steps) and 15 s (486 k-points, 5 steps) on 16 vCPUs (AMD EPYC).", "r²SCAN single point with band energies (10 atoms, 256 k-points, bands at 126 k-points): 14 s on 16 vCPUs (AMD EPYC).", "Together these used 44 vCPU-minutes."]}}